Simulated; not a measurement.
{"formula": "LaCuSnS3", "space_group": "P2_1/m", "property": "Mössbauer parameters", "of": {"nucleus": "119Sn"}, "method": {"name": "r²SCAN", "program": "dft", "known_error": "In our tests its isomer shifts missed 27 measured ones by 0.12 mm/s on average, and its splittings were typically a quarter off, and too large for tin(II)."}, "notes": ["The parameters are for atoms at rest. Velocities are for the γ ray of 23.87 keV. The splitting has the sign of eQVzz, for the excited level's tabulated quadrupole moment Q of −132 mb (Stone, IAEA, INDC(NDS)-0833, 2021).", "The isomer shift is against CaSnO₃ or SnO₂, from the density at the nucleus by a straight line that is fitted to the measured shifts of 27 sites. How well it ranks similar crystals hasn't been tested.", "Spin–orbit coupling is left out, which can move the gradients at and beside Sn. In our tests it moved some heavy elements' by next to nothing, and Bi's in Bi₂Se₃ by over half.", "The remaining notes are on the crystal's structure and ground state.", "r²SCAN puts Cu's and Ag's filled d levels too high, so such a compound's gap is typically 0.6 to 1.1 eV too narrow, and can close."], "values": {"sites": {"Sn": {"isomer_shift_mm_per_s": 3.77, "quadrupole_splitting_mm_per_s": 1.5, "Vzz_1e21_V_per_m2": -18.1, "asymmetry": 0.05, "Vzz_axis": "along a (towards a neighbouring S)"}}}, "structure": {"cell": {"a": 8.588, "b": 3.905, "c": 8.591, "beta": 94}, "sites": [["La", "2e", 0.2141, 0.25, 0.1444], ["Cu", "2e", 0.5792, 0.25, 0.0881], ["Sn", "2e", 0.1758, 0.25, 0.6376], ["S", "2e", 0.533, 0.25, 0.8117], ["S", "2e", 0.8541, 0.25, 0.1165], ["S", "2e", 0.8744, 0.25, 0.6199]], "relaxed_in": "r²SCAN", "starting_structure": "a calculated one from the Alexandria database"}, "ground_state": {"method": "r²SCAN", "program": "dft", "energy_above_hull_meV_per_atom": 76, "magnetic_order": "none"}, "notes_on_the_results": {"notes": ["By Löwdin's projections, Sn's valence shell holds 1.87 s and 1.60 p electrons, of which the p orbital along the axis of Vzz holds 0.63 electrons, and the two across it 0.49 each on average. These counts move charge from anions to cations, so they compare only between sites with like neighbours, and to about 0.03 electron. In our tests an imbalance of under 0.2 electron followed the gradient poorly. In a few test crystals an s electron was worth about +3.6 mm/s of shift, and a p electron −0.4."]}, "run_times": {"this_property": ["r²SCAN single point with electric field gradients (12 atoms, 150 k-points): 32 s on 4 vCPUs (Intel Xeon).", "r²SCAN single point (12 atoms, 150 k-points): 33 s on 4 vCPUs (AMD EPYC).", "Together these used 4.3 vCPU-minutes."]}}